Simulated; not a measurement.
{"formula": "C6H16Cl6HfN2S2", "space_group": "P2_1/c", "property": "Bader charges", "method": {"name": "r²SCAN+rVV10, with Bader's analysis of the density", "program": "our DFT code", "known_error": "In our tests on over 100 crystals, our DFT code's and VASP's mean charges of an element differed by 0.01 e in the median, and by about 0.3 e at most, in perchlorates, where our DFT code's match a calculation with all the electrons."}, "notes": ["Sites are numbered by element in the order of the structure's list, and are given only where an element's atoms differ by 0.05 e or more.", "A Bader charge is not an oxidation state: in a salt it's usually smaller, and in an alloy it also counts how the atoms share the space.", "Our own script averages the atoms' charges, and gives any maximum of the density on a bond between two like atoms of a non-metal or metalloid to those atoms.", "The values leave out spin–orbit coupling.", "The remaining notes are on the crystal's structure and ground state.", "In a crystal of molecules, the gap in r²SCAN+rVV10 was typically 35 to 45% narrower than by G₀W₀ in our tests."], "values": {"mean_charges_e": {"N": -1.3, "H": 0.1, "Hf": 2.51, "C": 0.35, "S": 0.25, "Cl": -0.69}, "charges_of_unlike_sites_e": {"H1": 0.09, "H2": 0.08, "H3": 0.1, "H4": 0.09, "H5": 0.08, "H6": 0.12, "H7": 0.09, "H8": 0.19, "C1": 0.28, "C2": 0.28, "C3": 0.47}, "mean_basin_volumes_Å3": {"N": 11.0, "H": 5.7, "Hf": 11.4, "C": 9.3, "S": 27.2, "Cl": 32.1}}, "structure": {"cell": {"a": 7.713, "b": 15.336, "c": 7.737, "beta": 109.73}, "sites": [["N", "4e", 0.3525, 0.1477, 0.6728], ["H", "4e", 0.0986, 0.2083, 0.6136], ["H", "4e", 0.194, 0.2123, 0.4358], ["H", "4e", 0.1577, 0.0482, 0.59], ["H", "4e", 0.2851, 0.219, 0.1313], ["H", "4e", 0.3065, 0.0584, 0.4591], ["H", "4e", 0.2652, 0.7228, 0.4722], ["H", "4e", 0.3909, 0.0122, 0.685], ["H", "4e", 0.4162, 0.6026, 0.6307], ["Hf", "2a", 0, 0, 0], ["C", "4e", 0.226, 0.2174, 0.5838], ["C", "4e", 0.2992, 0.0603, 0.5976], ["C", "4e", 0.503, 0.1598, 0.8094], ["S", "4e", 0.4143, 0.7407, 0.1], ["Cl", "4e", 0.08, 0.6102, 0.3078], ["Cl", "4e", 0.1093, 0.6002, 0.7627], ["Cl", "4e", 0.313, 0.0588, 0.08]], "relaxed_in": "r²SCAN+rVV10", "starting_structure": "a measured one from the Crystallography Open Database"}, "ground_state": {"method": "r²SCAN+rVV10", "program": "our DFT code", "energy_above_hull_meV_per_atom": 133, "magnetic_order": "none"}, "notes_on_the_results": {"notes": ["The remaining notes are on the crystal's structure and ground state.", "Its volume ends 8% smaller than in the measured structure from which it began. The calculation leaves out thermal and zero-point expansion."]}, "run_times": {"this_property": ["Our DFT code, r²SCAN+rVV10 single point with Bader charges (66 atoms, 48 k-points): 32 s on 16 vCPUs (AMD EPYC)."]}}